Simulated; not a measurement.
{"series": "CF3*, on the clean faces of conductors", "what_changes": "the face", "about": "These values are gathered from the members' own records, and the series may have further members that aren't given here. A pair of members is compared in the methods that have both. The methods disagree on it if two put it in opposite orders, each by more than any stated margin, and it's otherwise too close to tell if one is within that margin. Signs are counted likewise. A percentage is null where the mean size is within the margin. Agreement between methods doesn't show that they're right.", "quantities": [{"quantity": "the energy of 3 HF(g) + CH4(g) → CF3* + 3.5 H2(g), in eV", "methods_and_checks": ["Plane-wave PAW DFT. rev-vdW-DF2 made the structures and vibrations, from starts that learned potentials proposed, and r²SCAN+rVV10, optB88-vdW and RPBE are single points on those structures. optB88-vdW is close kin to rev-vdW-DF2, so their agreement shows little, and RPBE has no dispersion, so it binds large fragments too weakly. A star marks what is adsorbed. Each fragment is alone in its cell on a clean face, where a film that grows is crowded and rough. Energies are electronic, with no zero-point energy unless they say so. Against 9 binding energies of H, O and small molecules on Ru, Rh and Ir, derived from measurements, the mean absolute error was 0.33 eV (29% of the mean size) in rev-vdW-DF2, 0.49 (43%) in r²SCAN+rVV10, 0.33 (29%) in optB88-vdW and 0.29 (25%) in RPBE. In rev-vdW-DF2, all of them were too strong. RPBE's error is mostly that of NH₃ and two alkanes, which it binds too weakly or not at all. In rev-vdW-DF2, 7 differences between them of over 0.2 eV (0.61 on average) were 25% off, and 100% had the right sign. So rev-vdW-DF2 missed our pass mark (0.2 eV and 25%, with differences under 50% off and 85% right in sign). Trends between faces are barely tested. No measured case had a halogen, a precursor or a large ligand, or was on Mo or a compound."], "members": [{"member": "Co(0001)", "rev-vdW-DF2": 2.41, "r²SCAN+rVV10": 2.52, "optB88-vdW": 2.28, "RPBE": 3.35}, {"member": "Cu(111)", "rev-vdW-DF2": 2.78, "r²SCAN+rVV10": 2.73, "optB88-vdW": 2.64, "RPBE": 3.61}, {"member": "Ir(100)", "rev-vdW-DF2": 1.93, "r²SCAN+rVV10": 1.85, "optB88-vdW": 1.82, "RPBE": 2.83}, {"member": "Ir(111)", "rev-vdW-DF2": 1.97, "r²SCAN+rVV10": 1.86, "optB88-vdW": 1.85, "RPBE": 2.89}, {"member": "Ir(211)", "rev-vdW-DF2": 1.73, "r²SCAN+rVV10": 1.62, "optB88-vdW": 1.63, "RPBE": 2.56}, {"member": "Mo(110)", "rev-vdW-DF2": 1.85, "r²SCAN+rVV10": 1.81, "optB88-vdW": 1.71, "RPBE": 2.85}, {"member": "Pt(111)", "rev-vdW-DF2": 2.01, "r²SCAN+rVV10": 1.88, "optB88-vdW": 1.9, "RPBE": 2.91}, {"member": "Rh(100)", "rev-vdW-DF2": 2.06, "r²SCAN+rVV10": 1.97, "optB88-vdW": 1.94, "RPBE": 2.94}, {"member": "Rh(111)", "rev-vdW-DF2": 2.1, "r²SCAN+rVV10": 2.0, "optB88-vdW": 1.96, "RPBE": 2.98}, {"member": "Rh(211)", "rev-vdW-DF2": 1.96, "r²SCAN+rVV10": 1.88, "optB88-vdW": 1.85, "RPBE": 2.76}, {"member": "Ru(0001)", "rev-vdW-DF2": 2.12, "r²SCAN+rVV10": 2.03, "optB88-vdW": 2.0, "RPBE": 3.08}, {"member": "W(110)", "note": "In DFT 2 of its 4 starts didn't stay whole, and the lowest of those became CF* + 2 F*, so this minimum may be a high and short-lived one, whose energy is no guide to how strongly the face binds it.", "rev-vdW-DF2": 1.87, "r²SCAN+rVV10": 1.8, "optB88-vdW": 1.75, "RPBE": 2.89}], "agreement": {"margin": 0.05, "all methods but RPBE": {"on_each_member's_sign": {"agree": 12, "disagree": 0}, "on_each_pair's_order": {"agree": 53, "disagree": 0, "too_close_to_tell": 13}}, "all methods": {"on_each_member's_sign": {"agree": 12, "disagree": 0}, "on_each_pair's_order": {"agree": 47, "disagree": 3, "too_close_to_tell": 16}}, "r²SCAN+rVV10 against rev-vdW-DF2": {"on_each_member's_sign": {"agree": 12, "disagree": 0}, "on_each_pair's_order": {"agree": 53, "disagree": 0, "too_close_to_tell": 13}, "mean_difference": -0.07, "mean_absolute_difference_as_percent_of_the_mean_size": 4.3, "mean_absolute_difference_in_changes_between_members_as_percent_of_their_mean_size": 19.9}, "optB88-vdW against rev-vdW-DF2": {"on_each_member's_sign": {"agree": 12, "disagree": 0}, "on_each_pair's_order": {"agree": 57, "disagree": 0, "too_close_to_tell": 9}, "mean_difference": -0.122, "mean_absolute_difference_as_percent_of_the_mean_size": 5.9, "mean_absolute_difference_in_changes_between_members_as_percent_of_their_mean_size": 5.2}, "RPBE against rev-vdW-DF2": {"on_each_member's_sign": {"agree": 12, "disagree": 0}, "on_each_pair's_order": {"agree": 48, "disagree": 3, "too_close_to_tell": 15}, "mean_difference": 0.905, "mean_absolute_difference_as_percent_of_the_mean_size": 43.8, "mean_absolute_difference_in_changes_between_members_as_percent_of_their_mean_size": 27.0}}}]}